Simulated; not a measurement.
{"what": "The passage of one C atom through monolayer h-BN with a 21.8° tilt boundary of pentagons and heptagons, with N–N bonds.", "series": ["Non-metal atoms through monolayer h-BN with a 21.8° tilt boundary of pentagons and heptagons, with N–N bonds (the atom changes)", "C atoms through openings in monolayer h-BN (the opening changes)"], "method": "Plane-wave PAW DFT in VASP 6.6.1, with Gaussian smearing of 0.01 eV, and a correction of the energy for the cell's dipole. Structures, and every value that names no other method, are from r²SCAN+rVV10 on Γ alone, at its own lattice constant. Structures, paths and vibrations are on quicker settings (450 eV, coarser grids and softer datasets), and the values under energies are single points at 500 eV. At each minimum and top the next lower total moment was tried too. So was the next higher, if the free guest and the empty sheet have that much, if moments were opposed, or if the gap for turning a spin was under 1.2 eV. Where a low-lying state had two or more unpaired electrons on separate atoms, one start with those opposed was tried as well. The values of HSE06+D3(BJ), rev-vdW-DF2, RPBE+D3(0) are single points at those structures, from r²SCAN+rVV10's lowest spin state and any of another total within 0.4 eV, and not their own minima or saddles. D3 is added by the library dftd3, with no three-body term. The periodic cell is neutral, with one guest, and the sheet free-standing, with no substrate or field. Spin is collinear, with no spin–orbit coupling. Energies are static, with no zero-point or thermal terms, except where they say so.", "search": "The learned potential PET-MAD-S 1.6 proposed the structures: it dropped the atom on up to ten spots of each face (or of one, where they're alike) and put it at 16 random places in the sheet, all within 2.3 Å of the defect's middle, and relaxed 8 ways through, of which 1 had its minima relaxed in DFT. The minima and tops given here were then relaxed in r²SCAN+rVV10, with every atom free and the cell fixed, by our own optimiser. A hop's images were roughly relaxed across it, each with a spring to its proposed place, and its saddle was then converged with no spring. A saddle's order was tested only in the guest's own vibrations. The atom was also dropped into the widest channel in r²SCAN+rVV10 itself, and straight over the potential's best landing if that lay within the sheet and no other drop had reached it. The path is the lowest over all those hops, which may be joined through copies by symmetry. Hops that looked far lower than the highest weren't climbed. No path was tried on which the atom stays behind in place of one of the sheet's, or carries one away, so a lower route may exist.", "lab_check": "This kind missed its only measured barrier: r²SCAN+rVV10 gives 4.2 eV for H through flat graphene, four times the 1.0 eV that one lab infers for it (Sun et al., arXiv:1912.09220), perhaps of another process. H's binding to graphene is within 3% of a value inferred from its lifetime on graphite, and Si's bond in graphene's vacancy within 4% of its imaged length. Six of seven observed sites or moments are right. The exception is H on h-BN, which is seen on B in a thin film, and here rests unbonded. Nothing is checked for the chalcogenides, or for a barrier at a defect.", "known_errors": "The search can miss a lower path or minimum. Two random cases that were searched again, harder and from another seed, gave the same within 1 meV, which is too few to say how often. The cell's size is still untested for atoms. The other functionals are at the main one's lattice constant, so part of their spread is strain. In graphene and h-BN, RPBE gains about 0.8 eV for each Å by which the sheet's bonds lengthen in all, which can be most of a low barrier, and rev-vdW-DF2 a third of that. ", "definitions": "A minimum counts if the guest has pulled none of the sheet's atoms from its place and lies within 3.1 Å of the defect's axis, or else only where no other was found. A landing is the lowest such one that an atom dropped from that side relaxed into, which can lie within the sheet, or any lower one on the paths at over 0.5 Å from the middle on that side, if the way from there has the same top. A barrier is the path's top over that landing, so it leaves out the energy to get away again afterwards. The binding energy is the free atom's and the empty sheet's, less that of the deepest minimum that counts, which needn't lie on the path. A height is over the sheet's middle plane, as that lies about the atom. ", "doubts": ["Some of these results are doubtful; see the notes after them."], "empty_sheet": {"cell": "B48N48", "lattice_constant_A": 2.498, "faces_are_alike": false, "widest_straight_channel_radius_to_the_nuclei_A": 1.57, "buckling_A": 2.19, "cell_moment_muB": 0, "gap_between_the_cells_levels_at_Γ_eV": {"r²SCAN+rVV10": 3.36, "HSE06+D3(BJ)": 4.17}, "about": "The cell holds two opposed boundaries, 9.7 Å apart. Its sides were relaxed beforehand in another program (our DFT code), and scaled to this lattice constant. The second boundary has the other element's like bonds, and the gap can be its."}, "free_atom_moment_muB": {"r²SCAN+rVV10": 2.0, "HSE06+D3(BJ)": 2.0, "rev-vdW-DF2": 2.0, "RPBE+D3(0)": 2.0}, "outcome": "There is no barrier to give, as no path gave a reliable top.", "energies": {"binding_energy_eV": {"r²SCAN+rVV10": 5.15, "HSE06+D3(BJ)": 5.13, "rev-vdW-DF2": 5.42, "RPBE+D3(0)": 5.32}, "deepest_minimum_over_an_adatom_on_the_perfect_sheet_eV": {"r²SCAN+rVV10": -4.09, "HSE06+D3(BJ)": -4.13, "rev-vdW-DF2": -4.27, "RPBE+D3(0)": -4.29}}, "agreement": {"binding_energy": "The 4 functionals span 0.29 eV (6% of r²SCAN+rVV10's value), and agree on the sign."}, "landing_from_above": {"height_A": 1.16, "nearest_neighbours_A": {"N": [1.36], "B": [1.5]}, "moment_in_the_guest's_paw_sphere_muB": 0.81, "guest_bader_charge_e": -0.26, "largest_move_of_a_sheet_atom_A": 0.98, "sheet_bonds_opened": ["B–N from 1.48 to 2.36 Å"], "cell_moment_muB": {"r²SCAN+rVV10": 2.0, "HSE06+D3(BJ)": 2.0, "rev-vdW-DF2": 2.0, "RPBE+D3(0)": 2.0}, "gap_between_the_cells_levels_at_Γ_eV": {"r²SCAN+rVV10": 2.1, "HSE06+D3(BJ)": 2.93}}, "landing_from_below": {"height_A": -0.96, "nearest_neighbours_A": {"N": [1.35, 1.35]}, "moment_in_the_guest's_paw_sphere_muB": 0.0, "guest_bader_charge_e": 0.99, "largest_move_of_a_sheet_atom_A": 0.94, "sheet_bonds_opened": ["N–N from 1.43 to 2.25 Å"], "cell_moment_muB": 0, "gap_between_the_cells_levels_at_Γ_eV": {"r²SCAN+rVV10": 2.87, "HSE06+D3(BJ)": 3.88}}, "structures": {"about": "Cartesian positions in Å, from r²SCAN+rVV10, of the guest and then of 30 of the sheet's atoms about its way.", "cell": [[13.247, 0.0, 0.0], [0.0, 19.329, 0.0], [0.0, 0.0, 14.0]], "empty": ["N -3.32 2.40 -0.70", "B -2.83 1.11 -0.95", "N -1.46 0.72 -0.90", "N 0.97 1.36 -0.64", "B -0.44 1.68 -0.65", "N 5.16 -0.72 -0.90", "B -0.01 4.13 -0.19", "N -0.94 3.06 -0.45", "B -2.35 3.40 -0.41", "N 1.41 3.85 -0.25", "B 1.87 2.52 -0.55", "B 3.79 -1.11 -0.94", "B -2.35 -3.40 -0.41", "N 3.30 2.40 -0.70", "N -0.94 -3.06 -0.45", "N 2.93 0.00 -1.08", "B 3.79 1.11 -0.95", "N 5.16 0.72 -0.90", "B -0.01 -4.13 -0.19", "N -1.46 -0.72 -0.90", "B -0.44 -1.68 -0.65", "N 0.97 -1.36 -0.64", "B 1.53 0.00 -0.81", "N 1.41 -3.85 -0.25", "B 1.87 -2.52 -0.54", "N 3.30 -2.40 -0.70", "B 4.27 -3.40 -0.41", "N -3.32 -2.40 -0.70", "B -2.83 -1.11 -0.95", "N -3.70 0.00 -1.08"], "landing_from_above": ["C 1.02 -0.34 0.71", "N -3.30 2.38 -0.70", "B -2.78 1.08 -0.78", "N -1.40 0.70 -0.69", "N 1.00 1.62 -0.95", "B -0.42 1.77 -0.79", "N 5.12 -0.68 -0.58", "B 0.01 4.25 -0.66", "N -0.93 3.14 -0.74", "B -2.34 3.44 -0.59", "N 1.42 4.05 -0.91", "B 1.92 2.73 -1.11", "B 3.73 -1.02 -0.44", "B -2.39 -3.49 -0.37", "N 3.35 2.48 -1.23", "N -0.98 -3.18 -0.33", "N 2.92 0.07 -0.85", "B 3.81 1.14 -1.12", "N 5.17 0.71 -0.96", "B -0.03 -4.23 -0.06", "N -1.40 -0.76 -0.71", "B -0.52 -1.81 -0.27", "N 0.80 -1.62 0.29", "B 1.64 0.48 -0.39", "N 1.39 -3.95 0.00", "B 1.85 -2.61 0.08", "N 3.26 -2.30 -0.02", "B 4.25 -3.36 0.02", "N -3.33 -2.44 -0.62", "B -2.80 -1.14 -0.79", "N -3.65 -0.03 -0.87"], "landing_from_below": ["C -0.75 0.00 -2.10", "N -3.31 2.39 -0.79", "B -2.80 1.18 -1.32", "N -1.40 1.13 -1.74", "N 0.92 1.44 -0.81", "B -0.43 1.94 -1.03", "N 5.13 -0.72 -0.97", "B 0.00 4.19 -0.13", "N -0.94 3.18 -0.52", "B -2.36 3.44 -0.46", "N 1.41 3.87 -0.20", "B 1.86 2.54 -0.58", "B 3.74 -1.10 -1.05", "B -2.36 -3.44 -0.44", "N 3.29 2.39 -0.73", "N -0.94 -3.18 -0.50", "N 2.86 0.00 -1.28", "B 3.74 1.10 -1.06", "N 5.13 0.72 -0.97", "B 0.00 -4.18 -0.11", "N -1.40 -1.13 -1.72", "B -0.43 -1.94 -1.01", "N 0.92 -1.44 -0.80", "B 1.40 0.00 -1.12", "N 1.41 -3.87 -0.18", "B 1.86 -2.54 -0.56", "N 3.29 -2.39 -0.72", "B 4.27 -3.38 -0.38", "N -3.31 -2.39 -0.78", "B -2.80 -1.18 -1.32", "N -3.62 0.00 -1.35"]}, "notes_on_the_results": {"doubts": ["3 of the proposed minima didn't relax in DFT, and could be lower."]}, "run_times": ["r²SCAN+rVV10 relaxations of the perfect sheet's unit in VASP, at eight lattice constants (2 atoms): 412 s on 8 vCPUs (AMD EPYC).", "r²SCAN+rVV10 relaxation in VASP, with any trials of other spin states, 22 runs (96 to 97 atoms): 945 to 22,633 s each on 16 vCPUs (AMD EPYC, Intel Xeon).", "a search for resting places and paths, by the learned potential PET-MAD-S 1.6 (97 atoms): 2,835 s on 8 vCPUs (AMD EPYC).", "r²SCAN+rVV10 relaxation of one image across its path, in VASP, 53 runs (97 atoms): 487 to 9,167 s each on 16 vCPUs (AMD EPYC, Intel Xeon).", "r²SCAN+rVV10 search for the lowest crossing of two spin states, in VASP, 2 runs (97 atoms): 18,102 to 18,286 s each on 16 vCPUs (AMD EPYC).", "r²SCAN+rVV10 search for a saddle in VASP, with the guest's vibrations and any trials of other spin states there, 8 runs (97 atoms): 1,809 to 8,732 s each on 16 vCPUs (AMD EPYC, Intel Xeon).", "r²SCAN+rVV10 search for a saddle in VASP, which didn't settle (97 atoms): 7,719 s on 16 vCPUs (AMD EPYC).", "single points in VASP, with any trials of other spin states, by r²SCAN+rVV10, rev-vdW-DF2, RPBE+D3(0), 4 runs (96 to 97 atoms): 620 to 2,996 s each on 16 vCPUs (AMD EPYC, Intel Xeon).", "single points in VASP, with any trials of other spin states, by r²SCAN+rVV10, HSE06+D3(BJ), 4 runs (96 to 97 atoms): 684 to 2,186 s each on 32 vCPUs (AMD EPYC).", "single points in VASP, with any trials of other spin states, by r²SCAN+rVV10 (96 atoms): 355 s on 16 vCPUs (AMD EPYC).", "the guest's vibrations by finite differences, in r²SCAN+rVV10, in VASP (97 atoms): 1,837 s on 16 vCPUs (AMD EPYC).", "single points in VASP, with any trials of other spin states, by r²SCAN+rVV10, rev-vdW-DF2, RPBE+D3(0) (1 atoms): 418 s on 8 vCPUs (AMD EPYC).", "single points in VASP, with any trials of other spin states, by r²SCAN+rVV10, HSE06+D3(BJ) (1 atoms): 344 s on 8 vCPUs (AMD EPYC).", "single points in VASP, with any trials of other spin states, by r²SCAN+rVV10 (1 atoms): 150 s on 8 vCPUs (AMD EPYC)."]}